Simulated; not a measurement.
{"formula": "KCu2H3P2O8F2", "space_group": "C2/m", "property": "band gap", "method": {"name": "HSE06, without phonons or spin–orbit coupling", "program": "dft", "known_error": "In our tests on nine magnetic oxides of copper, HSE06's gap was always wider than the measured one, by 1.4 eV on average."}, "notes": ["Excitations within a partly filled d shell can absorb light far below this gap.", "Coordinates of k are in the reciprocal axes of the conventional cell.", "The remaining notes are on the crystal's structure and ground state.", "r²SCAN can choose the wrong magnetic order, or give one to a crystal that really has none."], "values": {"band_gap_eV": 4.22, "gap_type": "indirect", "valence_top_at": "Γ", "conduction_bottom_at": "zone-boundary point k = (0.5, 0.5, 0)", "least_direct_gap_eV": 4.29, "least_direct_gap_at": "zone-boundary point k = (0, 0, 0.5)", "sizes_of_the_largest_moments_within_atomic_spheres_μB": {"Cu": 0.79}}, "structure": {"cell": {"a": 9.084, "b": 6.35, "c": 7.827, "beta": 118.35}, "sites": [["K", "2a", 0, 0, 0], ["Cu", "4f", 0.25, 0.25, 0.5], ["H", "2c", 0, 0, 0.5], ["H", "4i", 0.1974, 0, 0.7076], ["P", "4i", 0.4352, 0, 0.2389], ["O", "4i", 0.151, 0, 0.5678], ["O", "4i", 0.3133, 0, 0.3176], ["O", "8j", 0.0357, 0.2988, 0.2717], ["F", "4i", 0.3179, 0, 0.0075]], "relaxed_in": "r²SCAN", "starting_structure": "a calculated one from the Materials Project"}, "ground_state": {"method": "r²SCAN", "program": "dft", "energy_above_hull_meV_per_atom": 5, "band_gap_eV": 1.47, "magnetic_order": "antiferromagnetic"}, "run_times": {"this_property": ["HSE06 single point with band energies (18 atoms, 45 k-points, bands at 3 k-points, spin-polarised): 2.4 min on 16 vCPUs (AMD EPYC)."]}}